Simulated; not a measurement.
{"step": "AlH2* → AlH* + H*", "face": "RhAl(110)", "about": "Part of a network of reactions for the thermal atomic layer deposition of RhAl on itself. The slab was cut from the crystal at rev-vdW-DF2's lattice (a = 2.990 Å), and is 6.4 Å thick, with its lowest 50% of atoms held and Al and Rh outermost. In rev-vdW-DF2 it had the lowest surface energy of 8 endings of 5 low-index faces that aren't polar, each in its smallest cell, at chemical potentials midway between those of the film's equilibria with its two neighbouring solids. In rev-vdW-DF2's tests of this slab with Cl, CO and an adatom, a finer k-mesh than the energies' moved an energy of adsorption by up to 0.04 eV (2.3%), a wider cell (where the site was the same) by 0.009 eV (0.5%), and more held layers by 0.06 eV (3.7%), where the percentages are of those energies' mean size.", "method": "Plane-wave PAW DFT in our DFT code. rev-vdW-DF2 made the structures and vibrations, from starts that learned potentials proposed, and r²SCAN+rVV10, optB88-vdW and RPBE are single points on those structures. optB88-vdW is close kin to rev-vdW-DF2, so their agreement shows little, and RPBE has no dispersion, so it binds large fragments too weakly. A star marks what is adsorbed. Each fragment is alone in its cell on a clean face, where a film that grows is crowded and rough. Energies are electronic, with no zero-point energy unless they say so. The slab is Al32Rh32, with its lowest 32 atoms held, in a cell of 1.01 nm² by 22.5 Å, with a dipole correction. Its k-mesh is 2×2 shifted for structures and 3×3 for energies, which are extrapolated from a Gaussian smearing of 0.2 eV. Each energy had a search for lower electronic states. rev-vdW-DF2's also tested for a magnet, and the other methods have spin only where it found one. Wavenumbers are with the slab held still, so by the reduced mass the stretch of a bond to one of its atoms is too low, by up to about half where that atom is much the lighter. Reactants and products are each at their lowest found, and apart, from runs that aren't among those timed here. Atoms count as bonded within 1.22 times the sum of their covalent radii plus 0.1 Å, and hollows of different stacking aren't told apart.", "search": "The learned potential PET-MAD began 18 scans and 40 guesses with the bonds half made, and refined the lowest, which it also tried at 24 other places. Another learned potential climbed from 32 copies of the lowest tops. DFT tried 1 of the lowest paths, and a lower one may exist. Moves between sites and conformers are taken to be faster than the step. One calculator jumped between all these structures, which is the likely cause of any warning on its trajectory's energy.", "known_errors": ["Against 15 barriers of small molecules on Ru, Rh, Ir and NiAl, derived from measurements (three are those of functionals that match molecular beams, one of them RPBE), the mean absolute error was 0.41 eV (46% of the mean size) in rev-vdW-DF2, 0.50 (55%) in r²SCAN+rVV10, 0.35 (39%) in optB88-vdW and 0.16 (18%) in RPBE. On average rev-vdW-DF2 put the 7 from the gas 0.56 eV (77%) too low, the 5 splittings on the surface 0.29 eV (31%) too low and the 3 recombinations 0.28 eV (22%) too high. In rev-vdW-DF2, 29 differences between them of over 0.2 eV (0.87 on average) were 58% off, and 86% had the right sign. So rev-vdW-DF2 missed our pass mark (0.2 eV and 25%, with differences under 50% off and 85% right in sign). RPBE met it. Trends between faces are barely tested. No measured case had a halogen, a precursor or a large ligand, or was on Mo or a silicide.", "In all 26 whole reactions that were checked against tabulated enthalpies (of metal halides, carbonyls and RuO₄), all four methods put the way from the gaseous precursor to the film too far uphill, by a mean 1.6 to 1.9 eV a molecule (47% to 57% of the mean size). Their spread doesn't show this error, and how it's shared among the steps is unknown.", "A random 162 steps were searched again on PET-MAD alone, about three times as hard and from another seed. In rev-vdW-DF2 its top was over 0.1 eV lower (about 14% of a typical barrier) in 24, and that much higher in 11. Only 10 of the lower ones were converged saddles that lead to the products, and those were at most 0.5 eV lower.", "As a test of the program alone, VASP made r²SCAN+rVV10 single points on the same structures for 1099 steps of smaller fragments without spin. Its barriers differed from our DFT code's by a mean 0.004 eV (0.6% of their mean size), and by at most 0.03."], "outcome": "The top is a saddle that was converged on DFT's forces, with a negative curvature along its mode. DFT relaxations from its two sides gave the structures before and after it. Those could stop at 0.05 eV/Å, so either may be a shelf and no true minimum.", "top_above_the_reactants_eV": {"rev-vdW-DF2": 0.04, "r²SCAN+rVV10": 0.05, "optB88-vdW": 0.05, "RPBE": 0.05, "range": "0.01 eV, of values near zero (0.01 eV without RPBE)"}, "reaction_energy_eV": {"rev-vdW-DF2": -0.07, "r²SCAN+rVV10": -0.04, "optB88-vdW": -0.05, "RPBE": -0.04, "range": "0.03 eV, of values near zero (0.03 eV without RPBE)", "signs": "agree"}, "rates": {"about": "By transition-state theory, at kT/h over the highest in free energy of the top and the two sides, with no tunnelling, diffusion or count of equivalent paths. Where two fragments meet, a constant is per site, and is to be multiplied by both coverages. The adsorbate's atoms vibrate harmonically on a rigid slab, with imaginary modes and those under 50 cm⁻¹ raised to that, which understates the entropy of what is loosely bound.", "°C": [200, 300, 400], "forward": {"rev-vdW-DF2_zero_point_change_to_the_top_eV": -0.04, "rev-vdW-DF2_prefactor_over_the_top_at_300_°C_per_s": "1.2e+13", "log10_rate_constant_per_s": {"rev-vdW-DF2": [13.0, 13.1, 13.1], "r²SCAN+rVV10": [13.0, 13.0, 13.1], "optB88-vdW": [13.0, 13.0, 13.1], "RPBE": [13.0, 13.0, 13.1], "range": [0.0, 0.1, 0.0], "range_without_RPBE": [0.0, 0.1, 0.0]}}, "backward": {"rev-vdW-DF2_zero_point_change_to_the_top_eV": -0.03, "rev-vdW-DF2_prefactor_over_the_top_at_300_°C_per_s": "1.7e+13", "log10_rate_constant_per_s": {"rev-vdW-DF2": [12.3, 12.5, 12.7], "r²SCAN+rVV10": [12.5, 12.7, 12.8], "optB88-vdW": [12.4, 12.6, 12.7], "RPBE": [12.5, 12.7, 12.8], "range": [0.2, 0.2, 0.1], "range_without_RPBE": [0.2, 0.2, 0.1]}}}, "in_rev-vdW-DF2": {"apart": {"AlH2*": "Al to 2 Al and 2 Rh; H to 1 Rh", "AlH*": "Al to 2 Al and 2 Rh", "H*": "H to 1 Al and 2 Rh"}, "along_the_path": {"before": {"eV_against_the_top_on_the_structures_mesh": -0.04, "parting_Al1–H2_Å": 2.0, "bonded": "Al to 2 Al and 2 Rh; H to 1 Rh"}, "top": {"eV_against_the_top_on_the_structures_mesh": 0.0, "parting_Al1–H2_Å": 2.56, "bonded": "Al to 2 Al and 2 Rh; H to 1 Rh"}, "after": {"eV_against_the_top_on_the_structures_mesh": -0.09, "parting_Al1–H2_Å": 3.19, "bonded": "Al to 2 Al and 2 Rh; H to 2 Rh"}}, "at_the_top": {"bonds_to_the_slab_Å": {"Al1–Rh(s)": [2.42, 2.47], "Al1–Al(s)": [2.91, 2.93], "H2–Rh(s)": [1.65]}, "own_bonds_Å": {"Al1–H3": 1.59}, "bader_charge_e": 0.9, "bader_charges_e": {"Al1": 1.77, "H2": -0.18, "H3": -0.69}, "work_function_eV": {"clean": 5.05, "with_it": 4.99}, "d_band_centre_of_the_bonded_atoms_when_clean_eV": -1.61, "largest_move_of_a_slab_atom_Å": 0.18, "wavenumbers_cm-1": "339i 125 165 188 320 403 469 1717 1874", "structure_Å": "Al1 0.00 0.00 1.87; H2 -1.70 -1.83 1.34; H3 -0.07 -0.05 3.45; Al(s) -1.82 1.23 -0.07; Al(s) 1.75 -1.30 -0.06; Rh(s) 0.79 1.14 -0.11; Rh(s) -0.92 -1.31 -0.01"}}, "run_times": ["a search for a fragment's poses with the learned potential PET-MAD (67 atoms): 92 s on 16 vCPUs (AMD EPYC).", "a search for a step's saddles with the learned potential PET-MAD (67 atoms): 664 s on 16 vCPUs (Intel Xeon).", "rev-vdW-DF2 search for a saddle and its ends in our DFT code, with the learned potential PET-MAD choosing the steps (67 atoms): 192 s on 16 vCPUs (AMD EPYC).", "rev-vdW-DF2 relaxation of a slab in our DFT code (64 atoms): 21 s on 16 vCPUs (AMD EPYC).", "rev-vdW-DF2 single point on a slab in our DFT code, with a search for lower electronic states, 3 runs (64 to 67 atoms): 12 to 139 s each on 16 vCPUs (AMD EPYC).", "r²SCAN+rVV10 single point on a slab in our DFT code, with a search for lower electronic states, 2 runs (64 to 67 atoms): 55 to 139 s each on 16 vCPUs (AMD EPYC, Intel Xeon).", "optB88-vdW single point on a slab in our DFT code, with a search for lower electronic states, 2 runs (64 to 67 atoms): 19 to 205 s each on 16 vCPUs (AMD EPYC, Intel Xeon).", "RPBE single point on a slab in our DFT code, with a search for lower electronic states, 2 runs (64 to 67 atoms): 16 to 44 s each on 16 vCPUs (AMD EPYC, Intel Xeon).", "searches for saddles and their ends with a learned potential, and not DFT (67 atoms): 14 s on one shared H100.", "rev-vdW-DF2 force constants of an adsorbate by finite differences in our DFT code (67 atoms): 275 s on 16 vCPUs (Intel Xeon)."]}